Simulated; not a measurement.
{"formula": "MgPd6In", "space_group": "P-6m2", "property": "optical response and colour of a metal", "method": {"name": "r²SCAN", "program": "dft", "known_error": "In our tests on 21 metals, its reflectance near 633 nm missed the measured one by 4 percentage points in the median, but by 19 to 28 in copper, TiN and AuAl₂, and in an earlier test by 38 in VN."}, "notes": ["The spectrum is that of independent particles, without local fields or spin–orbit coupling. The free electrons' damping isn't calculated, but taken as 0.1 eV. The transitions between bands are smeared by 0.1 eV, and their lifetimes, which would smooth peaks and dips, are left out.", "A reflectance is a flat surface's at normal incidence, and the colour is that of its mirror reflection in daylight. They and ε are means over polarisations. The film is free-standing and has that mean ε, and the sunlight is AM1.5G. The sphere is far smaller than the wavelength, and a value for a range is a mean over photon energy.", "The lowest plasmon is taken as the first energy at which ε₁ rises through zero with an ε₂ under 2, or under 5 if that zero is sharp."], "caution": "The crystal's structure or ground state is in some doubt; see the notes after the results.", "structure": {"cell": {"a": 5.646, "c": 4.539}, "sites": [["Mg", "1a", 0, 0, 0], ["Pd", "3j", 0.5013, 0.4987, 0], ["Pd", "3k", 0.8336, 0.1664, 0.5], ["In", "1d", "1/3", "2/3", 0.5]], "relaxed_in": "r²SCAN", "starting_structure": "a calculated one from the Alexandria database"}, "values": {"unscreened_plasma_energy_of_free_electrons_eV": 4.21, "least_unscreened_plasma_energy_over_polarisations_eV": 4.16, "polarisation_of_plasmon_and_onset": "none, as they are those of the mean ε", "lowest_plasmon_eV": null, "interband_onset_eV": null, "reflectance_percent": {"450 nm": 56, "550 nm": 60, "633 nm": 62, "650 nm": 63}, "permittivity_at_633_nm": {"ε1": -8.0, "ε2": 20}, "interband_ε2": {"0.5 eV": 83, "0.75 eV": 43, "1 eV": 27, "1.25 eV": 25, "1.5 eV": 23, "2 eV": 19, "3 eV": 9.9, "5 eV": 4.8}, "plasmonic_quality_−ε1/ε2_at_633_nm": 0.4, "colour_CIELAB": {"L*": 82, "a*": 0, "b*": 3, "C*": 4}, "sunlight_absorbed_by_an_opaque_piece_percent": 36, "daylight_through_a_10_nm_film_percent": 25, "width_of_hyperbolic_range_eV": 0.0, "absorption_of_a_small_sphere_in_water_um2_per_um3": {"400 to 700 nm": 19, "700 to 1350 nm": 5.3}, "mean_interband_ε2_from_800_to_2500_nm": 35}, "ground_state": {"method": "r²SCAN", "program": "dft", "energy_above_hull_meV_per_atom": 24, "magnetic_order": "none"}, "notes_on_the_results": {"notes": ["The free electrons' plasma energy is 4.21 eV (4.2 across c and 4.3 along c). The mean ε₁ first rises through zero at 6.47 eV, but with an ε₂ of 2.8 that is too damped to count as a plasmon. With such a loss a zero counts only if its width is under a fifth of its energy, and this one's width is 3.29 eV. The mean ε has no plasmon up to 24 eV.", "The mean ε₂ of the transitions between bands is already over 1 at 0.3 eV, the lowest energy that is looked at, so no onset is given.", "The absorption of a small sphere of it in water has no strong, clear peak between 0.5 and 5 eV, but rises to 101 μm² per μm³ by 5 eV. The sphere's plasmon needs ε₁ near −3.5 and a small ε₂.", "From 6.28 eV to 6.62 eV, ε₁ is negative for one polarisation and positive for another, and that is the widest of several such stretches. But to count as hyperbolic it has to be larger in size than ε₂ in both, and no such range is 0.05 eV wide. Within that stretch it comes nearest at 6.40 eV, where ε is −0.34 + 2.9i across c and 0.32 + 2.6i along c.", "The remaining notes are on the crystal's structure and ground state.", "Another structure of this formula, one from OQMD in space group I4mm, lies 17 meV per atom below the crystal."]}, "run_times": {"this_property": ["r²SCAN single point with independent-particle optics (8 atoms, 640 k-points, 136 bands, k·p interpolation between the k-points): 1.9 min on 4 vCPUs (AMD EPYC)."]}}